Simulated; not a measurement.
{"formula": "EuTe", "space_group": "Pm-3m", "property": "relaxed structure and formation energy", "method": {"name": "r²SCAN+rVV10", "program": "our DFT code"}, "notes": ["A learned potential took the relaxation's first steps, and DFT finished it. No distortion of lower symmetry was looked for, except any that an order of spins or orbitals brings, so the crystal may be unstable against one.", "The hull is built from a list of measured and predicted phases of these elements, in the same method. Most of those were relaxed by a learned potential and then loosely by DFT, which in a few left the potential's cell as it was.", "A real form can lie above another if it is made at high pressure or temperature. DFT can also misrank two forms, as r²SCAN puts rutile above anatase, and hcp Co above bcc.", "r²SCAN can make the volume of a compound of divalent Eu 5% too small."], "caution": "Some of these results are doubtful; see the notes after them.", "structure": {"cell": {"a": 3.968}, "sites": [["Eu", "1a", 0, 0, 0], ["Te", "1b", 0.5, 0.5, 0.5]], "relaxed_in": "r²SCAN+rVV10", "before_relaxation": {"source": "a calculated one from the Materials Project", "space_group": "Pm-3m", "cell": {"a": 4.012}, "sites": [["Eu", "1a", 0, 0, 0], ["Te", "1b", 0.5, 0.5, 0.5]]}}, "values": {"formation_energy_eV_per_atom": -1.719, "energy_above_hull_meV_per_atom": 254, "cohesive_energy_eV_per_atom": 4.17, "band_gap_eV": 0.0, "states_at_fermi_level_per_eV_per_atom": 0.23, "unenhanced_sommerfeld_coefficient_mJ_per_K2_per_mol_of_atoms": 0.53, "density_g_per_cm3": 7.43, "volume_Å3_per_atom": 31.24, "magnetic_order": "ferromagnetic", "kind_of_order_is_decided_in_this_method": true, "net_moment_μB_per_formula_unit": 7.0, "formation_energy_with_spin_orbit_eV_per_atom": -1.708, "band_gap_with_spin_orbit_eV": 0.0, "states_at_fermi_level_with_spin_orbit_per_eV_per_atom": null, "dimensions_of_bonding": 3, "is_polar": false, "nearest_neighbours_Å": {"Eu–Te": 3.44}, "neighbours": {"Eu": "8 Te at 3.44 Å and 6 Eu at 3.97 Å [EuTe₈ cube]", "Te": "8 Eu at 3.44 Å"}, "lowest_mixture_of_other_formulas": [{"formula": "Eu3Te4", "space_group": "I-43d", "share_of_atoms": 0.7, "formation_energy_eV_per_atom": -1.658, "structure_is_by_analogy": true}, {"formula": "Eu2Te", "space_group": "Pnma", "share_of_atoms": 0.3, "formation_energy_eV_per_atom": -1.296, "structure_is_by_analogy": true}], "energy_above_that_mixture_meV_per_atom": -170}, "measured": ["Measured on EuTe (phase not stated): density 6.48 g/cm³ (298 K, cubic crystals).", "Measured on EuTe (rock-salt, Fm-3m): formation enthalpy -389.9 kJ/mol (298 K).", "Measured on EuTe (Fm-3m): formation enthalpy -389.9 kJ/mol.", "Measured on EuTe (Fm-3m): optical gap 2.0 eV (4f-5d edge, optical spectroscopy).", "Measured on EuTe (NaCl structure, Fm-3m): optical gap 2.0 eV (300 K, absorption edge, optical absorption).", "Measured on EuTe (Fm-3m): volume 35.68 Å³/atom (diffraction)."], "notes_on_the_results": {"notes": ["The values with spin–orbit coupling rest on a further run, with no atom moved and the spins started along c. All the others leave it out. In our tests on six compounds, our DFT code and VASP differed by 0.01 eV per atom on average in the coupling's effect on the formation energy. The states vary steeply with energy near the Fermi level, so their average can be far from the density at that level itself.", "The states at the Fermi level are averaged over about 0.1 eV. Its bands overlap so little that this average may be what gives it most of them, so they and the Sommerfeld coefficient are only rough.", "Through its 8 Te, Eu shares faces with 6 Eu, edges with 12 Eu, and corners with 8 Eu.", "The formation energy is relative to distorted bcc Eu (antiferromagnetic in r²SCAN+rVV10) and trigonal Te.", "The crystal lies 254 meV per atom above another structure of this formula, a measured one (COD 1010578) in space group Fm-3m. That structure has a formation energy of −1.973 eV per atom and 34.3 Å³ per atom, and is listed with 2 atoms in its primitive cell. On its own mesh of k-points, that structure's gap is zero in r²SCAN+rVV10 (a full calculation may find another magnetic order, and a gap that differs by about 1 eV).", "The relaxed crystal is itself among the listed phases, one from the Materials Project, and the Materials Project or the COD lists a sample in its space group.", "It has no gap, as the valence and conduction bands overlap, by at least 0.17 eV. r²SCAN puts europium's filled 4f states too high, which often closes a gap, and then makes its magnetic order unreliable. In that functional the crystal's electrons nearly fill whole bands, so the real one may well be a semiconductor.", "With spin–orbit coupling it has no gap, as the valence and conduction bands, of both spins together, overlap by at least 0.10 eV. Without it there is none, as they overlap by at least 0.17 eV. The two overlaps come from different k-points, so a change in them needn't all be the coupling's.", "r²SCAN+rVV10 can choose the wrong magnetic order in a metal."], "on_the_method": {"known_error": "On compounds with a large volume per atom in our tests, it missed measured formation enthalpies by 0.06 eV per atom and volumes by 1.7% on average. Its competing phases and elements may have used any of our builds. Put on one zero, their energies agreed within 0.13 meV per atom in nine of ten, but about one magnetic run in fifty ended in another state."}}, "run_times": {"relaxation_and_ground_state": ["Our DFT code, r²SCAN+rVV10 single point, 7 runs (spin-polarised): from 8 s (2 atoms, 128 k-points) to 23 s (4 atoms, 864 k-points, light settings) on 4 vCPUs (Intel Xeon), summing to 98 s.", "Our DFT code, r²SCAN+rVV10 single point, 2 runs (8 atoms, spin-polarised): 5 s (432 k-points, light settings) and 27 s (864 k-points) on 16 vCPUs.", "Our DFT code, r²SCAN+rVV10 relaxation (2 atoms, 1,458 k-points, spin-polarised, 4 steps): 18 s on 4 vCPUs (Intel Xeon).", "Our DFT code, r²SCAN+rVV10 relaxation, 2 runs (spin-polarised): 8 s (2 atoms, 3,456 k-points, 3 steps) and 21 s (4 atoms, 1,728 k-points, 5 steps) on 16 vCPUs (Intel Xeon).", "Our DFT code, r²SCAN+rVV10 single point with band energies, 5 runs (2 atoms, 3,456 k-points, spin-polarised): from 16 s (bands at 3 k-points) to 29 s (bands at 387 k-points) on 4 vCPUs (Intel Xeon), summing to 1.9 min.", "Our DFT code, r²SCAN+rVV10 single point with density of states (2 atoms, 2,000 k-points, spin-polarised): 19 s on 4 vCPUs (Intel Xeon).", "Our DFT code, r²SCAN+rVV10+SOC single point with density of states (2 atoms, 2,000 k-points): 58 s on 4 vCPUs (Intel Xeon).", "Our DFT code, r²SCAN+rVV10+SOC single point with band energies (2 atoms, 2,000 k-points, bands at 13 k-points): 48 s on 4 vCPUs (Intel Xeon).", "Together these used 40 vCPU-minutes."]}}